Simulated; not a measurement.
{"formula": "AuSnIrS3", "space_group": "Cmcm", "property": "Mössbauer parameters", "of": {"nucleus": "119Sn"}, "method": {"name": "r²SCAN", "program": "dft", "known_error": "In our tests its isomer shifts missed 27 measured ones by 0.12 mm/s on average, and its splittings were typically a quarter off, and too large for tin(II)."}, "notes": ["The parameters are for atoms at rest. Velocities are for the γ ray of 23.87 keV. The splitting has the sign of eQVzz, for the excited level's tabulated quadrupole moment Q of −132 mb (Stone, IAEA, INDC(NDS)-0833, 2021).", "The isomer shift is against CaSnO₃ or SnO₂, from the density at the nucleus by a straight line that is fitted to the measured shifts of 27 sites. How well it ranks similar crystals hasn't been tested.", "Spin–orbit coupling is left out, which can move the gradients at and beside Au, Sn and Ir. In our tests it moved some heavy elements' by next to nothing, and Bi's in Bi₂Se₃ by over half."], "structure": {"cell": {"a": 3.599, "b": 15.269, "c": 8.995}, "sites": [["Au", "4c", 0, 0.302, 0.25], ["Sn", "4c", 0, 0.6681, 0.25], ["Ir", "4a", 0, 0, 0], ["S", "4c", 0, 0.045, 0.25], ["S", "8f", 0, 0.3985, 0.0276]], "relaxed_in": "r²SCAN", "starting_structure": "a calculated one from the Open Quantum Materials Database"}, "values": {"sites": {"Sn": {"isomer_shift_mm_per_s": 2.0, "quadrupole_splitting_mm_per_s": 1.27, "Vzz_1e21_V_per_m2": -15.0, "asymmetry": 0.39, "Vzz_axis": "along b"}}}, "ground_state": {"method": "r²SCAN", "program": "dft", "energy_above_hull_meV_per_atom": 84, "magnetic_order": "none"}, "notes_on_the_results": {"notes": ["By Löwdin's projections, Sn's valence shell holds 1.50 s and 2.18 p electrons, of which the p orbital along the axis of Vzz holds 0.86 electrons, and the two across it 0.66 each on average. These counts move charge from anions to cations, so they compare only between sites with like neighbours, and to about 0.03 electron. In our tests such counts followed large changes of a gradient, but not always those of about 10%. In a few test crystals an s electron was worth about +3.6 mm/s of shift, and a p electron −0.4."]}, "run_times": {"this_property": ["r²SCAN single point with electric field gradients, 2 runs (12 atoms): 11 s (432 k-points) and 18 s (900 k-points) on 16 vCPUs (AMD EPYC).", "r²SCAN single point (12 atoms, 432 k-points): 15 s on 16 vCPUs (AMD EPYC).", "Together these used 12 vCPU-minutes."]}}